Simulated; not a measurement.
{"formula": "Fr2CoCl6", "space_group": "Fm-3m", "property": "magnetic ground state among collinear orders", "method": {"name": "r²SCAN+U+rVV10 (U = 2.3 eV on Co)", "program": "dft", "known_error": "On oxides and halides with a U in our tests, it told rightly whether a magnet has a net moment or is an antiferromagnet in 158 of 184, missed measured ordered moments by 0.3 μB on average, and gave an order to 10 of 11 that really have none."}, "notes": ["The moments are spins alone, and a site's is that within a sphere whose radius is about 0.4 of its atom's shortest bond.", "The values with spin–orbit coupling rest on a further run, with no atom moved and the spins started along c. All the others leave it out.", "Nearly all the compounds of Fr from which the hull is built are copies of like elements' compounds, so a missing competing phase is likelier than usual.", "In our tests on five chlorides and bromides, the gap in r²SCAN with a U was up to 1.5 eV too narrow."], "caution": "Some of these results are doubtful; see the notes after them.", "structure": {"cell": {"a": 10.242}, "sites": [["Fr", "8c", 0.25, 0.25, 0.25], ["Co", "4a", 0, 0, 0], ["Cl", "24e", 0.2213, 0, 0]], "relaxed_in": "r²SCAN+U+rVV10 (U = 2.3 eV on Co)", "starting_structure": "a guess, made by putting other elements into another crystal's structure, with its cell estimated from like compounds, by learned potentials and a fit to DFT's volumes"}, "values": {"magnetic_order": "antiferromagnetic", "kind_of_order_is_decided_in_this_method": false, "net_moment_μB_per_formula_unit": 0.0, "site_moments_μB": {"Co": [1.49, -1.49], "Cl": [0.07, -0.07]}, "with_spin_orbit": {"sizes_of_spin_moments_μB": {"Co": 1.49}}, "without_it_on_the_same_k_points": {"sizes_of_spin_moments_μB": {"Co": 1.49}}, "list_of_orders_from_another_structure_or_filling": [{"order": "the ground state's order (spins opposed in half of the Co–Co pairs at 7.24 Å)", "energy_meV_per_magnetic_atom": -976}, {"order": "parallel spins (3.1 μB on Co)", "energy_meV_per_magnetic_atom": 0}]}, "ground_state": {"method": "r²SCAN+U+rVV10", "program": "dft", "energy_above_hull_meV_per_atom": 71}, "notes_on_the_results": {"notes": ["By their coarse meshes of k-points, the list's energies can be several meV off.", "The runs in the list of orders had another structure, spin state or filling of the orbitals than the ground state, so their energies don't measure the coupling of its spins.", "The magnetic order is undecided, since the lowest states are too close to rank with confidence. One of them has a net moment of 1.0 μB per formula unit, and the values are for another. Spins are opposed in all of the Co–Co pairs at 7.23 Å and in none at 7.25 Å. The spins form alternating (1 1 −1) layers, 5.9 Å apart. In the usual cubic axes of the undistorted crystal, they are (111) layers. With its spins parallel, the net moment is 1.00 μB per formula unit, which counts the spin outside the spheres too.", "This is the lowest state found from seven collinear starts. The list's distances and energies, per Co, are from rougher runs with fewer k-points, on one structure close to the final one. With the two compared states relaxed and with the full k-points, this state lies 0.9 meV per Co below parallel spins. The gap depends on the order: in r²SCAN+U+rVV10 and on the same k-points, another state, with a net moment of 1.0 μB per formula unit, has a gap that is 0.20 eV narrower.", "Parallel spins end 756 meV per Co lower from a later start than from their first one, which may come from another structure, other moments or another filling of the orbitals.", "The electrons with a U may settle in several states, and this is the lowest that a search found in this cell. The orbitals with a U have less symmetry than the starting structure, and the atoms were free to follow."]}}